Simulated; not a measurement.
{"formula": "YFe2Ga2B", "space_group": "P4/mmm", "property": "magnetocrystalline anisotropy and orbital moments", "method": {"name": "r²SCAN with spin–orbit coupling, in the projected form, by second variation, summed by tetrahedra, without the spins' canting", "program": "dft", "known_error": "On 20 ferromagnetic metals in our tests, given their measured structures and orders, it had the measured easy direction for 16 and the anisotropy constant within a factor of two for 10, but another order can reverse its sign. r²SCAN has no unique form for spins that can tilt. On 60 random magnets with small cells, in the DFT code but with smearing, older PAW data and coarser k-meshes, the spin–orbit part in its multicollinear form, which we trust less, differed from the projected form's by a median of 21%, and had the other sign for 6."}, "notes": ["In the calculated order, spins are opposed in half of the Fe–Fe pairs at 2.83 Å and in all at 4.01 Å. The real crystal's pattern can be another.", "The anisotropy is for 0 K, and includes the dipolar energy. We haven't tested the orbital moments against measurements.", "The remaining notes are on the crystal's structure and ground state.", "r²SCAN puts the magnetic metals Cr, Fe and Co too low in energy beside many of their compounds, so one that has been made can seem unstable, most of all where that element is among its competing phases.", "r²SCAN can give a metal moments that are too large, or that the real one lacks, and can choose the wrong order."], "caution": "The crystal's structure or ground state is in some doubt; see the notes after the results.", "values": {"anisotropy_constant_MJ_per_m3": 0.31, "anisotropy_energy_meV_per_magnetic_atom": 0.084, "easy_axis": "c", "hard_axis": "[1 −1 0]", "direction_is_clear_of_the_k_point_error": true, "orbital_moments_μB": {"spins along c": {"Fe": 0.037}, "spins along [110]": {"Fe": 0.05}}}, "structure": {"cell": {"a": 4.005, "c": 5.45}, "sites": [["Y", "1a", 0, 0, 0], ["Fe", "2e", 0, 0.5, 0.5], ["Ga", "2h", 0.5, 0.5, 0.2292], ["B", "1b", 0, 0, 0.5]], "relaxed_in": "r²SCAN", "starting_structure": "a calculated one from the Alexandria database"}, "ground_state": {"method": "r²SCAN", "program": "dft", "energy_above_hull_meV_per_atom": 123, "magnetic_order": "antiferromagnetic"}, "notes_on_the_results": {"notes": ["Spin–orbit coupling is added to the collinear state by second variation. In r²SCAN the spin moments within atomic spheres are Fe ±2.04 μB.", "The easiest direction is c. Spins along [110] cost 0.084 meV per magnetic atom more, and along [1 −1 0], the hardest, 0.088. The barrier between the first two is K = 0.309 MJ/m³, to within about 0.019 from the k-points and how they are summed. The order has less symmetry than the crystal, and these directions are for one of its domains.", "In meV per magnetic atom, the energy along [110] less that along c is made of +0.062 from spin–orbit coupling in second variation with smearing, −0.011 from removing the smearing and +0.033 from the dipolar fields between the atoms (without a sample's shape). Half the change in each element's spin–orbit energy is Y +0.015, Fe +0.035, Ga +0.012, B +0.000. That splits what two elements cause together equally between them, and would add up to the first part if second order were exact.", "Orbital moments are means over a site's atoms, projected on orthogonalised (Löwdin) atomic orbitals, in second variation, and positive where parallel to the atom's spin.", "The dipolar part is summed over the spin density of the run without spin–orbit coupling. It leaves out each atom's field on itself, taking an atom to be all the points that lie nearest to it.", "In its projected form, r²SCAN sees the spin density only along the direction that is being tested, so a tilt of the spins away from that direction has no exchange field. Symmetry lets the spins cant when they lie along some of these directions. The projected form leaves out the energy of that canting, which can exceed the whole anisotropy, and reverse its sign.", "The finest k-mesh has 2,000 points. The directions' energies are summed on it by tetrahedra, which have no smearing but converge more slowly with the k-mesh. The density, the spin and orbital moments and the elements' shares have a Gaussian smearing of 0.1 eV. The PAW data and the cutoff, of 561 eV, are the defaults of the DFT code.", "The remaining notes are on the crystal's structure and ground state.", "In its magnetic order, a distortion strains the crystal by up to 1.2%, which is averaged out in the structure that is given."]}, "run_times": {"this_property": ["r²SCAN single point (12 atoms, 250 k-points, spin-polarised): 84 s on 4 vCPUs (Intel Xeon).", "NumPy and SciPy, dipolar sum over the spin density: 12 s on 4 vCPUs (Intel Xeon).", "r²SCAN single point with force-theorem magnetic anisotropy, continued from the converged state (12 atoms, 250 k-points, 2,000-point k-mesh for the non-self-consistent bands, spin-polarised): 15 min on 4 vCPUs (Intel Xeon).", "Together these used 65 vCPU-minutes."]}}